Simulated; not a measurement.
{"title": "Surface group's replacement, on hydroxylated monoclinic HfO₂(-111), with 2.3 terminal OH and 2.3 bridging OH per nm²: EtOH replaces a surface OH with OEt, releasing H₂O", "sort": "surface group's replacement", "process": "Steps of this sort occur in a surface's treatment before or during atomic layer deposition. These molecules and this surface are one of many combinations that were calculated for comparison, and need not be a working process.", "equation": "OH* + EtOH → OEt* + H₂O", "notation": "A star marks what is bound to the surface.", "surface": "hydroxylated monoclinic HfO₂(-111), with 2.3 terminal OH and 2.3 bridging OH per nm²", "molecules": ["EtOH, ethanol", "H₂O, water"], "series": [{"series": "on several surfaces: EtOH replaces a surface OH with OEt, releasing H₂O", "what_changes": "the surface", "here": "hydroxylated monoclinic HfO₂(-111), with 2.3 terminal OH and 2.3 bridging OH per nm²"}, {"series": "on hydroxylated monoclinic HfO₂(-111), with 2.3 terminal OH and 2.3 bridging OH per nm²: HY replaces a surface OH with Y, releasing H₂O", "what_changes": "the molecule HY", "here": "EtOH"}], "method": {"slab": "The slab was cut from the bulk crystal, with 3 trilayers, of which the lowest is held. Water was split on it, at places that were sought with the learned potential PET-MAD and ranked in r²SCAN+rVV10. Its back has the same ending, which is held too. The cell has r²SCAN+rVV10's own lattice constants. A terminal OH can lean over to bridge two Hf at almost no change of energy, so an adsorbate can move it. On the like face of ZrO₂ every OH is bridging. For this record DFT relaxed all but the 45 held atoms of the slab's 126 (Hf₃₆H₁₂O₇₈), in a periodic cell of 11.87 by 12.09 Å at 114° (1.31 nm²) that is 27.5 Å high. Any DFT that went into making the slab beforehand, as for its lattice constants, was done in our DFT code, another plane-wave PAW code.", "dft": "Plane-wave PAW DFT in VASP 6.6.1, with a cutoff of 500 eV, the Γ point alone, Gaussian smearing of 0.01 eV and a dipole correction. Each gas is one molecule in a box, at the same cutoff. The PAW datasets are VASP's C_GW_new, H_GW, Hf_sv_GW and O_GW_new, whose projectors are applied in real space on slabs. Structures were converged on r²SCAN+rVV10's own forces, to 0.03 eV/Å unless a doubt says otherwise, by our optimiser, in which a learned potential only chooses the next point. Each energy is then a single point from a fresh start, with its total moment held at a whole number. Where a closed shell on a slab had orbitals that polarise easily, or a narrow gap, a start with opposed moments was tried too, and a triplet if that won, if the gap was narrow or, in r²SCAN+rVV10, if one atom had filled and empty levels close together. A molecule with a small gap was tried at other total moments. Other methods began from r²SCAN+rVV10's moments, and on a slab kept an open shell's total. The lowest state is given, and that search can miss a lower one. The values in HSE06-D3(BJ), rev-vdW-DF2 and RPBE are such single points on r²SCAN+rVV10's structures, and not those methods' own minima or saddles. RPBE has no dispersion term, so can put a state that dispersion binds, as it does a large adsorbed molecule, far too high. Short launches in RPBE start each run, seed its spins, and print the charges of r²SCAN+rVV10's orbitals, which they then hold still. Their energies and forces, of which VASP can warn, aren't used.", "search": "Paths were searched with the potential PET-MAD (PET-MAD-S 1.6, learned from r²SCAN without spin), with D3(BJ) added. From 3 choices of reacting atoms it relaxed 224 poses with the bonds half made, tried to climb from 32 of them to saddles, and drove the bonds from 20 other starts, and found 32 paths, repeats included. The choices were of these sorts: in place of an OH bonded to one Hf, with the molecule's hydrogen going straight to the OH; in place of an OH bonded to one Hf, with the molecule's proton passed on by an OH bonded to two Hf; at a Hf atom bonded to six O, beside an OH bonded to one Hf, with the molecule's hydrogen going straight to the OH. A second learned potential made 172 further searches for saddles and relaxed 200 poses of the adsorbed gas. The path that is given began as the second potential's proposal. 9 of the lowest paths were then tried in DFT. The record gives one that runs downhill from the gas if there is one, and otherwise the lowest, preferring those without side reactions. Each saddle has a negative curvature in DFT, and was followed down on both sides. A lower path, or another reaction altogether, may exist. Any barrier between the gas and the path's start wasn't searched for in DFT.", "zero_point_terms": "They are harmonic, from the vibrations of 12 atoms at and around the reacting bonds, with all the others held. Each is for r²SCAN+rVV10's own states, and needn't suit a method whose value is between others. DFT's are from central differences of 0.03 Å, which soften the turning of an X–H, so that a free H₂'s or HF's reads up to about 200i cm⁻¹. "}, "known_errors": ["This sort of step hasn't been checked against measurements. Where 17 of our saddles' energies from the gas were set against experiments, mostly for small molecules on silicon and metals, r²SCAN+rVV10 was off by 0.38 eV on average (70% of their mean size), and too low in 16. On the same structures the error was 0.30 eV (55%) in rev-vdW-DF2, 0.28 eV (51%) in RPBE. These checks, and any counts of repeated searches, are from calculations in our DFT code, another code. On our DFT code's structures for 81 cases, VASP's barriers and energies differed from that code's by a mean 0.016 eV in r²SCAN+rVV10 (1.4% of their mean size), by 0.009 eV or less in HSE06-D3(BJ) and RPBE (under 1%), and by 0.031 eV in rev-vdW-DF2 (3%). In the 38 quickest of 64 cases that were repeated whole, r²SCAN+rVV10's values differed by a median 0.013 eV (1%). But three of those searches ended with another path or site, and had values up to fourfold, or 1.5 eV, apart.", "In 97 random steps of this kind, searched with one potential, a second search with twice the tries found a path more than 0.1 eV lower, or one with no barrier, in 16, where barriers averaged 0.9 eV. Three slower ones hadn't ended, and neither search can find a mechanism that wasn't among its routes.", "In our DFT code, a finer k-mesh moved barriers and reaction energies by under 0.01 eV on average (under 1%), and by 0.17 eV at most.", "Energies are electronic ones, extrapolated to no smearing, with no zero-point, thermal or entropy terms and no spin–orbit coupling. They hold for this slab and coverage, and the slab's size wasn't varied for this case."], "doubts": ["Some of these results are doubtful; see the notes after them."], "reacting_bonds": {"site_and_mechanism": "in place of an OH bonded to one Hf, with the molecule's hydrogen going straight to the OH", "bonds_to_form": ["H135–O121", "Hf97–O129"], "bonds_to_break": ["O129–H135"], "bonds_free_to_break_or_stay": ["Hf97–O121"]}, "outcome": "One saddle was found on the path. The path's largest rise is from the adsorbed complex to the products apart.", "values": [{"quantity": "barrier, for a part of the step", "definition": "The energy of the saddle less that of the adsorbed complex. The path itself starts 0.10 eV above the latter, and no barrier between those two was calculated.", "eV": {"r²SCAN+rVV10": 0.38, "HSE06-D3(BJ)": 0.41, "rev-vdW-DF2": 0.37, "RPBE": 0.4}, "agreement": "The slab's 3 methods with dispersion span 0.04 eV, or 11% of r²SCAN+rVV10's value.", "zero_point_term_to_add_eV": {"r²SCAN+rVV10": -0.01}}, {"quantity": "saddle's energy from the gas, for a part of the step", "definition": "The energy of the saddle less that of the reactants apart. It's negative where the saddle lies below the gas's level.", "eV": {"r²SCAN+rVV10": -1.14, "HSE06-D3(BJ)": -1.03, "rev-vdW-DF2": -0.98, "RPBE": -0.14}, "agreement": "The slab's 3 methods with dispersion agree on the sign, and span 0.16 eV, or 14% of r²SCAN+rVV10's value. RPBE, without dispersion, has the same sign as r²SCAN+rVV10.", "zero_point_term_to_add_eV": {"r²SCAN+rVV10": 0.05}}, {"quantity": "reverse barrier, for a part of the step", "definition": "The energy of the saddle less that of the path's end.", "eV": {"r²SCAN+rVV10": 0.09, "HSE06-D3(BJ)": 0.05, "rev-vdW-DF2": 0.08, "RPBE": -0.07}, "agreement": "The slab's 3 methods with dispersion span 0.04 eV. RPBE, without dispersion, has the opposite sign to r²SCAN+rVV10.", "zero_point_term_to_add_eV": {"r²SCAN+rVV10": -0.03}}, {"quantity": "largest rise", "definition": "Each method's own largest rise from one state to a later one, between the reactants and the products, among the states that it calculated. In r²SCAN+rVV10 it's from the adsorbed complex to the products apart.", "eV": {"r²SCAN+rVV10": 1.45, "HSE06-D3(BJ)": 1.4, "rev-vdW-DF2": 1.29, "RPBE": 0.83}, "agreement": "The slab's 3 methods with dispersion span 0.16 eV, or 11% of r²SCAN+rVV10's value.", "zero_point_term_to_add_eV": {"r²SCAN+rVV10": -0.12}}, {"quantity": "adsorption energy", "definition": "The energy of the adsorbed complex less that of the reactants apart. It's negative where the gas binds, before it reacts. Only places near the reacting sites were searched.", "eV": {"r²SCAN+rVV10": -1.52, "HSE06-D3(BJ)": -1.44, "rev-vdW-DF2": -1.35, "RPBE": -0.54}, "agreement": "The slab's 3 methods with dispersion agree on the sign, and span 0.17 eV, or 11% of r²SCAN+rVV10's value. RPBE, without dispersion, has the same sign as r²SCAN+rVV10.", "zero_point_term_to_add_eV": {"r²SCAN+rVV10": 0.06}}, {"quantity": "reaction energy", "definition": "The energy of the products apart less that of the reactants apart. It's negative where the step releases energy. The surface after was relaxed from this path's end, and may not be in its lowest form.", "eV": {"r²SCAN+rVV10": -0.06, "HSE06-D3(BJ)": -0.04, "rev-vdW-DF2": -0.05, "RPBE": 0.3}, "agreement": "The slab's 3 methods with dispersion agree on the sign, and span 0.02 eV. RPBE, without dispersion, has the opposite sign to r²SCAN+rVV10.", "zero_point_term_to_add_eV": {"r²SCAN+rVV10": -0.06}}, {"quantity": "reaction energy to the lowest product found", "definition": "The same equation's energy, to the lowest product of a separate search over sites and conformers, which a learned potential proposed and DFT relaxed. No path to that product was calculated. This case's series take this value. Its route or site, before it relaxed: in place of an OH bonded to one Hf, with the molecule's hydrogen going straight to the OH. In it Hf97 is bonded to O129, O95, O88, O105, O109, O85 and O78; O129 is bonded to C128 and Hf97.", "eV": {"r²SCAN+rVV10": -0.16, "HSE06-D3(BJ)": -0.21, "rev-vdW-DF2": -0.16, "RPBE": 0.16}, "agreement": "The slab's 3 methods with dispersion agree on the sign, and span 0.05 eV, or 31% of r²SCAN+rVV10's value. RPBE, without dispersion, has the opposite sign to r²SCAN+rVV10."}, {"quantity": "reaction energy before anything leaves", "definition": "The energy of the path's end less that of the reactants apart.", "eV": {"r²SCAN+rVV10": -1.23, "HSE06-D3(BJ)": -1.08, "rev-vdW-DF2": -1.06, "RPBE": -0.07}, "agreement": "The slab's 3 methods with dispersion agree on the sign, and span 0.17 eV, or 14% of r²SCAN+rVV10's value. RPBE, without dispersion, has the same sign as r²SCAN+rVV10.", "zero_point_term_to_add_eV": {"r²SCAN+rVV10": 0.07}}, {"quantity": "desorption energy of what leaves", "definition": "The energy of the products apart less that of the path's end. It includes the surface's relaxation afterwards, and no barrier to it was searched for.", "eV": {"r²SCAN+rVV10": 1.17, "HSE06-D3(BJ)": 1.04, "rev-vdW-DF2": 1.0, "RPBE": 0.36}, "agreement": "The slab's 3 methods with dispersion agree on the sign, and span 0.17 eV, or 15% of r²SCAN+rVV10's value. RPBE, without dispersion, has the same sign as r²SCAN+rVV10.", "zero_point_term_to_add_eV": {"r²SCAN+rVV10": -0.13}}], "notes": ["Where two minima follow each other on the path, the saddle between them wasn't located. They can differ in conformation or in bonding.", "No rate is given, since the barrier or the vibrations that were calculated don't support one.", "HSE06-D3(BJ)'s exact exchange is on VASP's coarser grid (PRECFOCK = Fast). "], "states": {"about": "All of these are r²SCAN+rVV10's, unless a key names another method. An atom's number is its place in the cell, and a bonded neighbour is any atom within about 1.3 times the sum of the covalent radii, which at a saddle can be a mere contact. Energies count from the surface before the step, with any arriving gas far away. An imaginary wavenumber is from DFT's curvature along a direction that the optimiser's model gave, so its size is roughly a lower limit. Stiff vibrations are the harmonic ones above 1300 cm⁻¹, of the atoms around the reacting bonds alone. A slab's gap and edges are those of the whole thin slab at its k-points, surface states and underside included, so they aren't the material's own. Where a molecule has no bound empty level, its LUMO is a state of its box. The dipole is the whole cell's, and is positive where its positive end is on top. Bader's charges are from VASP's smooth valence density, in basins that critic2 found, and in tests lay up to 0.23 e from those of our DFT code (about 6% of Si's, and 10% of H's). ", "in_order": [{"state": "the surface before the step", "is": "a minimum", "lengths_Å": {"Hf97–O121": 2.04}, "stiff_vibrations_per_cm": [3812], "bonded_neighbours_Å": {"Hf97": "O121 2.04, O95 2.07, O88 2.12, O105 2.15, O109 2.19, O85 2.19, O78 2.32", "O121": "H124 0.96, Hf97 2.04"}, "bader_charges_e": {"Hf97": 2.65, "O121": -1.29}, "gap_eV": {"r²SCAN+rVV10": 4.84, "HSE06-D3(BJ)": 5.93}, "band_edges_from_the_vacuum_eV": {"r²SCAN+rVV10": {"highest_filled": -7.02, "lowest_empty": -2.18}, "HSE06-D3(BJ)": {"highest_filled": -7.75, "lowest_empty": -1.82}}, "dipole_e_Å": 0.01}, {"state": "the arriving gas", "is": "a molecule of C₂H₆O", "lengths_Å": {"O129–H135": 0.96}, "bonded_neighbours_Å": {"O129": "H135 0.96, C128 1.43", "H135": "O129 0.96"}, "bader_charges_e": {"O129": -1.18, "H135": 0.61}, "homo_lumo_gap_eV": {"r²SCAN+rVV10": 6.29, "HSE06-D3(BJ)": 6.94}}, {"state": "the adsorbed complex", "is": "a minimum off the path, the lowest that was found with the gas whole, which may lie at another site", "energy_eV": -1.52, "lengths_Å": {"O129–H135": 1.01, "O129–Hf101": 2.27, "H135–O121": 1.63}, "bonded_neighbours_Å": {"Hf101": "O80 2.06, O105 2.13, O113 2.14, O95 2.15, O111 2.17, O89 2.25, O129 2.27", "O121": "H124 0.96, Hf97 2.10", "O129": "H135 1.01, C128 1.45, Hf101 2.27", "H135": "O129 1.01"}, "bader_charges_e": {"Hf101": 2.67, "O121": -1.32, "O129": -1.25, "H135": 0.68, "sum over the atoms from the gas": 0.02}, "gap_eV": {"r²SCAN+rVV10": 4.82, "HSE06-D3(BJ)": 5.9}, "dipole_e_Å": 0.29, "other_bonds_since_the_reactants": "Hf101–O129 formed"}, {"state": "the path's start", "is": "a minimum", "energy_eV": -1.42, "lengths_Å": {"H135–O121": 1.5, "Hf97–O129": 3.6, "O129–H135": 1.03, "Hf97–O121": 2.06}, "other_bonds_since_the_reactants": "Hf107–O129 formed"}, {"state": "intermediate 1", "is": "a minimum", "energy_eV": -1.27, "lengths_Å": {"H135–O121": 1.08, "Hf97–O129": 3.42, "O129–H135": 1.41, "Hf97–O121": 2.21}, "other_bonds_since_the_reactants": "Hf107–O129 formed"}, {"state": "the saddle", "is": "a saddle", "energy_eV": -1.14, "lengths_Å": {"H135–O121": 0.97, "Hf97–O129": 2.88, "O129–H135": 2.11, "Hf97–O121": 2.22}, "angles_deg": {"O129–H135–O121": 115, "Hf97–O121–H135": 105, "H135–O129–Hf97": 62, "O121–Hf97–O129": 61}, "bonded_neighbours_Å": {"Hf97": "O95 2.09, O109 2.12, O105 2.13, O85 2.15, O88 2.16, O78 2.21, O121 2.22", "O121": "H135 0.97, H124 0.99, Hf97 2.22", "O129": "C128 1.42, Hf107 2.06", "H135": "O121 0.97"}, "bader_charges_e": {"Hf97": 2.67, "O121": -1.35, "O129": -1.23, "H135": 0.69}, "gap_eV": {"r²SCAN+rVV10": 4.37, "HSE06-D3(BJ)": 5.46}, "dipole_e_Å": 0.27, "other_bonds_since_the_reactants": "Hf107–O129 formed"}, {"state": "the path's end", "is": "a minimum", "energy_eV": -1.23, "lengths_Å": {"H135–O121": 0.96, "Hf97–O129": 2.29, "O129–H135": 2.47, "Hf97–O121": 2.24}, "bonded_neighbours_Å": {"Hf97": "8 O at 2.11 to 2.34", "O121": "H135 0.96, H124 1.00, Hf97 2.24", "O129": "C128 1.42, Hf107 2.18, Hf97 2.29", "H135": "O121 0.96"}, "bader_charges_e": {"Hf97": 2.68, "O121": -1.34, "O129": -1.25, "H135": 0.66}, "gap_eV": {"r²SCAN+rVV10": 4.3, "HSE06-D3(BJ)": 5.39}, "dipole_e_Å": 0.41, "other_bonds_since_the_reactants": "Hf107–O129 formed"}, {"state": "the surface after the step", "is": "a minimum", "lengths_Å": {"Hf97–O129": 2.17}, "bonded_neighbours_Å": {"Hf97": "O95 2.07, O109 2.14, O105 2.15, O85 2.16, O129 2.17, O88 2.19, O78 2.22", "O129": "C128 1.42, Hf97 2.17, Hf107 2.31"}, "bader_charges_e": {"Hf97": 2.65, "O129": -1.25}, "gap_eV": {"r²SCAN+rVV10": 4.37, "HSE06-D3(BJ)": 5.46}, "band_edges_from_the_vacuum_eV": {"r²SCAN+rVV10": {"highest_filled": -6.26, "lowest_empty": -1.89}, "HSE06-D3(BJ)": {"highest_filled": -7.01, "lowest_empty": -1.55}}, "dipole_e_Å": 0.23, "other_bonds_since_the_reactants": "Hf107–O129 formed"}, {"state": "the leaving gas", "is": "a molecule of H₂O", "lengths_Å": {"H135–O121": 0.96}, "stiff_vibrations_per_cm": [1636, 3781, 3884], "bonded_neighbours_Å": {"O121": "H135 0.96, H124 0.96", "H135": "O121 0.96"}, "bader_charges_e": {"O121": -1.23, "H135": 0.61}, "homo_lumo_gap_eV": {"r²SCAN+rVV10": 7.2, "HSE06-D3(BJ)": 7.96}}]}, "structures": {"about": "Positions in Å of the reacting groups and the atoms that hold them, with the vacuum along +z. The slab is periodic in its plane, so two bonded atoms may be printed a cell apart. The minima and saddles are r²SCAN+rVV10's.", "the path's start": "O78 -3.97 9.31 12.53; O85 -2.38 10.91 13.95; O88 -3.22 7.31 14.11; O95 -5.55 8.76 14.94; Hf97 -3.57 9.32 14.79; O105 -4.73 11.16 14.87; Hf107 -0.61 10.85 15.17; O109 -1.54 8.85 15.27; O121 -3.52 9.54 16.84; H124 -4.29 9.89 17.28; C127 -1.26 11.03 19.62; C128 -1.24 11.66 18.25; O129 -1.29 10.63 17.24; H130 -0.39 10.37 19.75; H131 -2.16 10.44 19.77; H132 -1.22 11.81 20.39; H133 -2.09 12.34 18.10; H134 -0.32 12.22 18.08; H135 -2.20 10.15 17.23", "the saddle": "O78 -3.97 9.31 12.56; O85 -2.39 10.93 13.91; O88 -3.25 7.28 14.08; O95 -5.57 8.73 14.84; Hf97 -3.56 9.32 14.73; O105 -4.68 11.12 15.01; Hf107 -0.70 10.86 15.24; O109 -1.56 8.79 15.15; O121 -3.82 8.61 16.82; H124 -4.18 7.69 16.85; C127 -2.06 10.77 19.21; C128 -2.48 11.35 17.87; O129 -1.99 10.55 16.81; H130 -0.97 10.70 19.28; H131 -2.47 9.76 19.35; H132 -2.42 11.39 20.03; H133 -3.57 11.41 17.80; H134 -2.10 12.38 17.78; H135 -2.95 8.72 17.24", "the path's end": "O78 -3.97 9.31 12.57; O85 -2.38 10.94 13.88; O88 -3.23 7.29 14.11; O95 -5.55 8.75 14.95; Hf97 -3.52 9.35 14.87; O105 -4.70 11.14 14.97; Hf107 -0.70 10.86 15.18; O109 -1.48 8.79 15.14; O121 -3.80 8.33 16.85; H124 -4.29 7.46 16.78; C127 -2.09 10.81 18.86; C128 -2.91 11.17 17.64; O129 -2.40 10.50 16.50; H130 -1.04 11.09 18.73; H131 -2.12 9.73 19.06; H132 -2.47 11.33 19.75; H133 -3.96 10.88 17.78; H134 -2.88 12.26 17.49; H135 -2.96 8.24 17.32"}, "notes_on_the_results": {"doubts": ["O129–H135 parted between the path's start and intermediate 1, where no saddle was located, so the saddles given are those of other parts of the step.", "In the adsorbed complex, from which the barrier counts, the gas is bonded to Hf101 and not to the reacting site. By the saddle that hold has given way to Hf107–O129, and the value includes that change."]}, "run_times": ["search for the step's paths with the learned potential PET-MAD and D3(BJ) (135 atoms): 7,272 s on 16 vCPUs (AMD EPYC).", "first guesses at the step's saddles with the learned potential PET-MAD and D3(BJ) (135 atoms): 457 s on 16 vCPUs (AMD EPYC).", "searches for saddles and their ends with a learned potential, and not DFT, 3 runs (135 atoms): 15 to 340 s each on one shared H100.", "turning groups about their bonds, with no energies: 4 s on 4 vCPUs (AMD EPYC).", "relaxations with a learned potential, and not DFT, 2 runs (132 to 135 atoms): 42 to 43 s each on one shared H100.", "checks of the proposed structures with the learned potential PET-MAD and D3(BJ), 2 runs (135 atoms): 35 to 236 s each on 8 vCPUs (AMD EPYC).", "r²SCAN+rVV10 relaxation in VASP, with the learned potential PET-MAD choosing the steps (126 atoms): 1,140 s on 16 vCPUs (Intel Xeon).", "r²SCAN+rVV10 single point in VASP, after a rough start in RPBE, 14 runs (126 to 135 atoms): 358 to 1,791 s each on 32 vCPUs (AMD EPYC, Intel Xeon).", "r²SCAN+rVV10 relaxation of a molecule in VASP, with the learned potential PET-MAD choosing the steps, 2 runs (3 to 9 atoms): 67 to 250 s each on 8 vCPUs (AMD EPYC, Intel Xeon).", "r²SCAN+rVV10 single point of a molecule in VASP, after a rough start in RPBE, 2 runs (3 to 9 atoms): 120 to 257 s each on 8 vCPUs (AMD EPYC).", "r²SCAN+rVV10 search for saddles and their ends in VASP, with the learned potential PET-MAD choosing the steps (135 atoms): 20,686 s on 32 vCPUs (Intel Xeon).", "r²SCAN+rVV10 relaxation in VASP, with the learned potential PET-MAD choosing the steps, 9 runs (132 to 135 atoms): 558 to 1,676 s each on 32 vCPUs (AMD EPYC, Intel Xeon).", "search for the lowest product with the learned potential PET-MAD and D3(BJ) (135 atoms): 485 s on 16 vCPUs (AMD EPYC).", "rev-vdW-DF2 single point in VASP, after a rough start in RPBE, 6 runs (126 to 135 atoms): 512 to 953 s each on 16 vCPUs (AMD EPYC, Intel Xeon).", "RPBE single point in VASP, after a rough start in RPBE, 6 runs (126 to 135 atoms): 347 to 925 s each on 16 vCPUs (AMD EPYC, Intel Xeon).", "HSE06-D3(BJ) single point in VASP, after a rough start in RPBE, 6 runs (126 to 135 atoms): 1,432 to 4,025 s each on 32 vCPUs (AMD EPYC, Intel Xeon).", "rev-vdW-DF2 single point of a molecule in VASP, after a rough start in RPBE, 2 runs (3 to 9 atoms): 38 to 63 s each on 8 vCPUs (AMD EPYC).", "RPBE single point of a molecule in VASP, after a rough start in RPBE, 2 runs (3 to 9 atoms): 19 to 34 s each on 8 vCPUs (AMD EPYC).", "HSE06-D3(BJ) single point of a molecule in VASP, after a rough start in RPBE, 2 runs (3 to 9 atoms): 31 to 54 s each on 8 vCPUs (AMD EPYC).", "r²SCAN+rVV10 force constants by finite differences in VASP, 5 runs (126 to 135 atoms): 3,123 to 13,191 s each on 32 vCPUs (AMD EPYC).", "r²SCAN+rVV10 force constants by finite differences in VASP, 2 runs (3 to 9 atoms): 422 to 2,338 s each on 8 vCPUs (AMD EPYC)."]}